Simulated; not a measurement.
{"formula": "Rb2AcPuO6", "space_group": "Fm-3m", "property": "electric field gradients and quadrupole couplings", "method": {"name": "r²SCAN+U (U = 1 eV on Pu)", "program": "dft", "known_error": "In our tests on 74 crystals, none a known magnet or with a U, 83 quadrupole couplings lay typically 10% from the measured ones, but small ones can be far off, and in four salts with nearly degenerate d orbitals Fe's Mössbauer splittings were mostly 1.6 to 3 times too large."}, "notes": ["The gradients are for atoms at rest. Vzz is the tensor's principal value of largest size. A coupling is the size of eQVzz/h, for the isotope's tabulated quadrupole moment Q (Stone, IAEA, INDC(NDS)-0833, 2021).", "Spin–orbit coupling is left out, which can move the gradients at and beside Pu. In our tests it moved some heavy elements' by next to nothing, and Bi's in Bi₂Se₃ by over half.", "We haven't compared a gradient at Ac with measurement, so the known error doesn't cover it.", "The gradients are those of the magnetic state, whose order, uneven filling of the orbitals or slight distortion can give a site a gradient or an asymmetry that the structure's symmetry forbids. Where it makes a site's atoms differ, the largest is given. An NQR line leaves out the hyperfine field of that order, which would split it.", "The remaining notes are on the crystal's structure and ground state.", "With spin–orbit coupling a gap in r²SCAN+U is usually too narrow, so it needn't be nearer the real one than the gap without.", "r²SCAN+U can choose the wrong magnetic order, or give one to a crystal that really has none."], "caution": "The crystal's structure or ground state is in some doubt; see the notes after the results.", "structure": {"cell": {"a": 8.949}, "sites": [["Rb", "8c", 0.25, 0.25, 0.25], ["Ac", "4a", 0, 0, 0], ["Pu", "4b", 0.5, 0.5, 0.5], ["O", "24e", 0.2755, 0, 0]], "relaxed_in": "r²SCAN+U (U = 1 eV on Pu)", "starting_structure": "a calculated one from the Alexandria database"}, "values": {"sites": {"Rb": {"Vzz_1e21_V_per_m2": 0.0}, "Ac": {"Vzz_1e21_V_per_m2": -0.046, "asymmetry": 0.0}, "Pu": {"Vzz_1e21_V_per_m2": 0.0}, "O": {"Vzz_1e21_V_per_m2": 4.84, "asymmetry": 0.0, "Vzz_axis": "along ⟨100⟩ (towards a neighbouring Pu)", "isotope": "17O", "quadrupole_coupling_size_MHz": 3.0, "highest_NQR_line_MHz": 0.9}}}, "ground_state": {"method": "r²SCAN+U", "program": "dft", "energy_above_hull_meV_per_atom": 1, "magnetic_order": "antiferromagnetic"}, "notes_on_the_results": {"notes": ["Among the atoms of O, Vzz lies along 3 different directions.", "By Löwdin's projections, O's p orbital along the axis of Vzz holds 1.48 electrons, and the two across it 1.65 each on average. These counts move charge from anions to cations, so they compare only between sites with like neighbours, and to about 0.03 electron. In our tests an imbalance of under 0.2 electron followed the gradient poorly.", "The remaining notes are on the crystal's structure and ground state.", "The ground state's moments on plutonium are the spins alone, without the orbital moments that spin–orbit coupling brings. The real moments on plutonium, and their order, may be quite different, or they may vanish.", "The electrons with a U may settle in several states, and this is the lowest that a search found in this cell."]}, "run_times": {"this_property": ["r²SCAN+U single point with electric field gradients (20 atoms, 108 k-points, spin-polarised): 19 s on 16 vCPUs (AMD EPYC).", "r²SCAN+U single point (20 atoms, 108 k-points, spin-polarised): 16 s on 16 vCPUs (AMD EPYC).", "Together these used 9.3 vCPU-minutes."]}}